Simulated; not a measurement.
{"subject": "A step of wet etching: the Si–C bond of SiH–CH₂ at a corner of the cage Si₄(CH₂)₆, whose other corners bear H, attacked in water by OH⁻, with 3 further water molecules", "context": "The cluster is a free molecule that stands for one site of SiC, with no lattice to hold it. The etchant is met in TMAH, KOH and ammonia baths. Clusters and etchants are crossed systematically, so this needn't be a workable etch, and one step's rate isn't a film's etch rate.", "cluster_smiles": "C1[SiH]2C[SiH]3C[SiH]1C[SiH:1](C2)[CH2:2]3", "etchant_smiles": "[OH-:3]", "numbered_atoms": "1 is the centre, 2 leaves it, and 3 or an atom like it attacks. Protons on N, O, S and halogens are free to move, so the names are of the starting forms.", "total_charge": -1, "method": {"search": "A learned potential (OrbMol-v2), with a correction for the solvent that we fitted to DFT, searched at random for the complexes, intermediates and saddles, with protons passing directly or by way of the other molecules. It kept only paths on which the named etchant breaks the named bond, though a water may bind the centre too, and which leave the cluster's other bonds whole. So an attack by another of the molecules, on another bond or on a capping group may be faster. Most of that search ran on a quicker network that we taught to copy the potential, which then refined the lowest. All structures are closed shells, so no path by way of radicals, or of the solid's own electrons and holes, was searched.", "structures_and_vibrations": "B3LYP-D4 in PySCF, in a C-PCM continuum of water with SMD's radii (but at least 2 Å for metals), then converged the lowest candidates, followed each saddle downhill to both its ends by relaxations in short steps, and gave the vibrations, by differences of its forces. Its basis is def2-SVP on H to F, and def2-TZVP on heavier atoms without the main groups' f functions, with diffuse functions on N, chalcogens and halogens. Every structure, vibration and energy here is from DFT or beyond. ", "energies": "Final energies are single points by PySCF, in the def2-TZVPD basis with density fitting, in SMD's continuum of water at 25 °C, with SMD18's radii for Br and I and at least 2 Å for each metal. Elements past Kr have def2's scalar-relativistic core potentials, and there is no other relativity, no spin–orbit coupling and no counterpoise correction. The second continuum is C-PCM, with 1.2 times the van der Waals radii (1.32 Å for H, and at least 2.4 Å for metals) and no surface tensions. The values in a vacuum are on the same structures. There most ions with two or more negative charges don't bind their last electrons, which only the basis holds in. CCSD(T) is a composite estimate of its basis limit in a vacuum, with ωB97M-V's solvation energy added: Hartree–Fock in quadruple zeta, MP2's correlation extrapolated from triple and quadruple zeta (both by PySCF), and Psi4's DLPNO-CCSD(T) less its local MP2 in triple zeta, with its normal cut-offs, but for a tight one on pairs and looser ones on triples. The bases are jun-cc-pV(n+d)Z for H, B to F and Al to Cl, cc-pwCVnZ for the d block, and aug-cc-pwCVnZ less its highest diffuse shell for the heavier p block, with core potentials from Cu on. The d block's outer cores and the heavier p block's d shells are correlated, and other cores are frozen. On 14 small reactions of ours, the local approximation was 0.014 eV (0.6% of their mean size) from canonical CCSD(T) on average, and at most 0.04 eV (3%), and bound every complex a little too weakly.", "charges_and_bond_orders": "Charges, Wiberg's bond orders (both in intrinsic atomic orbitals) and frontier levels are ωB97M-V's in SMD. Atoms are numbered by their lines in that point's own structure, and angles are in degrees.", "free_energies": "A free energy adds to each method's energy the zero-point and thermal terms of a rigid rotor and harmonic oscillator, with Grimme's free-rotor entropy for soft modes, at 1 mol/L. Each state is the lowest arrangement that was found for it, with no symmetry number or entropy of conformers, so values are for one bond. Changes of conformer and of hydrogen bonds, the moves of protons away from an intermediate's centre or within the reactants' and products' complexes, and a metal's uptake of water are all taken to be fast.", "barriers_and_rates": "The barrier is the largest rise in free energy along the path, from the separate reactants, their complex, or any intermediate that is reached before that rise's top. B3LYP-D4, with estimated thermal terms, judges which minima off the path are so reached. But where such a minimum seemed deep enough to raise the barrier, and its way in lay within about 30 kJ/mol of that top, ωB97M-V at 25 °C settles it for all methods. Every method's barrier is along the path that is lowest by ωB97M-V, which needn't be its own lowest. Rates are Eyring's, with no tunnelling or recrossing. The continuum is that of pure water at 25 °C at every temperature, which is a rough stand-in for a hot or concentrated bath, and its own entropy is counted in the energy. Bringing molecules together costs a gas's entropy here, so a barrier from the separate reactants probably grows too fast with temperature, by roughly 15 kJ/mol in 100 K, and these rates give no reliable activation energy."}, "known_errors": "These calculations missed their check against measurements, in every method. On 31 measured rates of molecules in water, ωB97M-V's barriers are 13 kJ/mol (17%) off on average, which is over a hundredfold in rate. It orders 49 of 53 clearly different pairs of molecules' rates rightly, but its differences are about as far off as the measured ones are large. Against 19 etch rates of Si, Ge and their compounds, each taken as one site's barrier, it's 27 kJ/mol (30%) off, and orders only 16 of 21 clear pairs rightly, so it doesn't predict selectivities. Its 22 activation energies are 30 kJ/mol (51%) too low on average. No molecule tested an oxidation, fluoride's attack on Si, or any bond of Si or Ge but Si–O, and nothing tested HfO₂, ZrO₂, a low-k film or any III–V compound but AlN. Water's own path also runs in such a bath, so a barrier above water's doesn't mean that this etchant slows the step. In our own tests, three new searches in place of the one, with an earlier and less thorough way of following them up, moved 102 barriers by 4 kJ/mol (6%) on average, 13 of them by over 10, and by at most 26. Converging and vibrating the structures again in a triple-zeta basis on every atom moved 21 smaller cases' barriers by 1.2 kJ/mol (1.4%) on average, and by at most 4. The forces leave out the grid's response. Adding it, on a finer grid, moved 34 structures' free energies by 0.3 kJ/mol on average (0.4% of a typical barrier), and by at most 3.", "separate_reactants": {"about": "The zero of every level is the cluster alone at 1 mol/L, and the etchant together with its waters at 1 mol/L, each in the continuum.", "cluster": {"centre": "Si8", "centre's_charge": 1.21, "centre's_neighbours": [{"atoms": "Si8–C10", "group": "CH₂(Si), which leaves", "length_ang": 1.879, "bond_order": 0.84, "charge": -1.08}, {"atoms": "Si8–C7", "group": "CH₂(Si)", "length_ang": 1.879, "bond_order": 0.84, "charge": -1.08, "angle_from_the_leaving_atom": 109}, {"atoms": "Si8–C9", "group": "CH₂(Si)", "length_ang": 1.879, "bond_order": 0.84, "charge": -1.08, "angle_from_the_leaving_atom": 109}, {"atoms": "Si8–H22", "group": "H", "length_ang": 1.494, "bond_order": 0.91, "charge": -0.17, "angle_from_the_leaving_atom": 110}], "highest_filled_eV": -9.681, "lowest_empty_eV": 0.779}, "etchant_with_its_waters": {"molecules": "OH⁻ + 3 H₂O", "highest_filled_eV": -9.85}}, "mechanism": "direct: no adduct of the new group was found to lie on the path", "lowest_path_found": [{"point": "the reactants' complex", "molecules": "Si₄C₆H₁₆ + OH⁻ + 3 H₂O", "free_energy_at_25_C_kJ_per_mol": {"ωB97M-V": 33.7, "PBE0-D3(BJ)": 32.8, "r²SCAN-D4": 32.5, "LC-ωPBE-D3(BJ)": 34.1, "ωB97M-V in C-PCM": 44.9}, "energy_without_thermal_terms_by_ωB97M-V_kJ_per_mol": -23.8, "centre": "Si8", "centre's_charge": 1.2, "centre's_neighbours": [{"atoms": "Si8–C10", "group": "CH₂(Si), which leaves", "length_ang": 1.879, "bond_order": 0.84, "charge": -1.08}, {"atoms": "Si8–C7", "group": "CH₂(Si)", "length_ang": 1.879, "bond_order": 0.84, "charge": -1.08, "angle_from_the_leaving_atom": 108}, {"atoms": "Si8–C9", "group": "CH₂(Si)", "length_ang": 1.879, "bond_order": 0.84, "charge": -1.08, "angle_from_the_leaving_atom": 109}, {"atoms": "Si8–H26", "group": "H", "length_ang": 1.494, "bond_order": 0.91, "charge": -0.17, "angle_from_the_leaving_atom": 110}]}, {"point": "saddle 1", "what": "Between the two ends of its descents, Si8–O11 forms and Si8–C10 breaks.", "unstable_mode_per_cm": "242i", "that_mode_mostly_changes": ["Si8–C10"], "free_energy_at_25_C_kJ_per_mol": {"ωB97M-V": 131.2, "PBE0-D3(BJ)": 140.2, "r²SCAN-D4": 134.4, "LC-ωPBE-D3(BJ)": 147.7, "ωB97M-V in C-PCM": 134.9}, "energy_without_thermal_terms_by_ωB97M-V_kJ_per_mol": 79.3, "centre": "Si8", "centre's_charge": 1.34, "centre's_neighbours": [{"atoms": "Si8–C10", "group": "CH₂(Si), which leaves", "length_ang": 2.772, "bond_order": 0.18, "charge": -1.2}, {"atoms": "Si8–C7", "group": "CH₂(Si)", "length_ang": 1.884, "bond_order": 0.82, "charge": -1.09, "angle_from_the_leaving_atom": 86}, {"atoms": "Si8–C9", "group": "CH₂(Si)", "length_ang": 1.878, "bond_order": 0.83, "charge": -1.08, "angle_from_the_leaving_atom": 86}, {"atoms": "Si8–O11", "group": "OH", "length_ang": 1.755, "bond_order": 0.6, "charge": -0.9, "hydrogen_bonds_accepted": 1, "angle_from_the_leaving_atom": 171}, {"atoms": "Si8–H26", "group": "H", "length_ang": 1.484, "bond_order": 0.89, "charge": -0.2, "angle_from_the_leaving_atom": 73}], "other_imaginary_modes_counted_as_real_per_cm": ["32i"]}, {"point": "intermediate 1", "what": "an intermediate with the bond broken and a new group on the centre", "molecules": "Si₄C₆H₁₇O⁻ + 3 H₂O", "free_energy_at_25_C_kJ_per_mol": {"ωB97M-V": 116.1, "PBE0-D3(BJ)": 122.5, "r²SCAN-D4": 110.8, "LC-ωPBE-D3(BJ)": 133.1, "ωB97M-V in C-PCM": 113.3}, "energy_without_thermal_terms_by_ωB97M-V_kJ_per_mol": 61.1, "centre": "Si8", "centre's_charge": 1.41, "centre's_neighbours": [{"atoms": "Si8–C10", "group": "CH₂(Si), which leaves", "length_ang": 4.216, "bond_order": 0, "charge": -1.2}, {"atoms": "Si8–C7", "group": "CH₂(Si)", "length_ang": 1.859, "bond_order": 0.84, "charge": -1.11, "angle_from_the_leaving_atom": 64}, {"atoms": "Si8–C9", "group": "CH₂(Si)", "length_ang": 1.864, "bond_order": 0.82, "charge": -1.11, "angle_from_the_leaving_atom": 65}, {"atoms": "Si8–O11", "group": "OH", "length_ang": 1.679, "bond_order": 0.73, "charge": -0.92, "hydrogen_bonds_accepted": 0, "angle_from_the_leaving_atom": 160}, {"atoms": "Si8–H26", "group": "H", "length_ang": 1.493, "bond_order": 0.87, "charge": -0.2, "angle_from_the_leaving_atom": 92}]}, {"point": "saddle 2", "what": "Between the two ends of its descents, H33 moves from O12 to C10.", "unstable_mode_per_cm": "301i", "that_mode_mostly_changes": ["C10–H33", "O12–H33"], "free_energy_at_25_C_kJ_per_mol": {"ωB97M-V": 118.1, "PBE0-D3(BJ)": 123.1, "r²SCAN-D4": 110.4, "LC-ωPBE-D3(BJ)": 133.9, "ωB97M-V in C-PCM": 115.9}, "energy_without_thermal_terms_by_ωB97M-V_kJ_per_mol": 65.3, "centre": "Si8", "centre's_charge": 1.41, "centre's_neighbours": [{"atoms": "Si8–C10", "group": "CH₂(Si), which leaves", "length_ang": 4.23, "bond_order": 0, "charge": -1.18}, {"atoms": "Si8–C7", "group": "CH₂(Si)", "length_ang": 1.864, "bond_order": 0.82, "charge": -1.11, "angle_from_the_leaving_atom": 65}, {"atoms": "Si8–C9", "group": "CH₂(Si)", "length_ang": 1.858, "bond_order": 0.84, "charge": -1.11, "angle_from_the_leaving_atom": 64}, {"atoms": "Si8–O11", "group": "OH", "length_ang": 1.679, "bond_order": 0.73, "charge": -0.92, "hydrogen_bonds_accepted": 0, "angle_from_the_leaving_atom": 160}, {"atoms": "Si8–H26", "group": "H", "length_ang": 1.493, "bond_order": 0.87, "charge": -0.2, "angle_from_the_leaving_atom": 92}], "other_changing_bonds": [{"atoms": "C10–H33", "length_ang": 1.63, "bond_order": 0.28}, {"atoms": "O12–H33", "length_ang": 1.099, "bond_order": 0.57}]}, {"point": "the products' complex", "molecules": "Si₄C₆H₁₇O⁻ + 3 H₂O", "free_energy_at_25_C_kJ_per_mol": {"ωB97M-V": -64.2, "PBE0-D3(BJ)": -54.0, "r²SCAN-D4": -68.3, "LC-ωPBE-D3(BJ)": -55.0, "ωB97M-V in C-PCM": -64.2}, "energy_without_thermal_terms_by_ωB97M-V_kJ_per_mol": -119.3, "centre": "Si8", "centre's_charge": 1.39, "centre's_neighbours": [{"atoms": "Si8–C10", "group": "CH₃(Si), which leaves", "length_ang": 6.385, "bond_order": 0, "charge": -0.88}, {"atoms": "Si8–C7", "group": "CH₂(Si)", "length_ang": 1.882, "bond_order": 0.78, "charge": -1.11}, {"atoms": "Si8–C9", "group": "CH₂(Si)", "length_ang": 1.882, "bond_order": 0.78, "charge": -1.11}, {"atoms": "Si8–O11", "group": "O", "length_ang": 1.621, "bond_order": 0.89, "charge": -1.03, "hydrogen_bonds_accepted": 3}, {"atoms": "Si8–H26", "group": "H", "length_ang": 1.505, "bond_order": 0.85, "charge": -0.23}]}], "barrier": {"at_25_C_kJ_per_mol": {"ωB97M-V": 131.2, "PBE0-D3(BJ)": 140.2, "r²SCAN-D4": 134.4, "LC-ωPBE-D3(BJ)": 147.7, "ωB97M-V in C-PCM": 134.9}, "range_over_the_methods_kJ_per_mol": 16.5, "that_range_as_percent_of_ωB97M-V's_barrier": 13, "by_ωB97M-V_it_runs": "from the separate reactants to saddle 1", "its_parts_by_ωB97M-V_kJ_per_mol": {"energy_in_a_vacuum": 14.5, "the_continuum": 64.8, "zero_point_energy": 4.1, "thermal_enthalpy": 4.8, "minus_T_times_entropy": 43.0}}, "rates": [{"celsius": 25, "barrier_by_ωB97M-V_kJ_per_mol": 131.2, "log10_of_the_rate_per_second_with_1_mol_per_L_of_etchant": {"ωB97M-V": -10.2, "PBE0-D3(BJ)": -11.8, "r²SCAN-D4": -10.8, "LC-ωPBE-D3(BJ)": -13.1, "ωB97M-V in C-PCM": -10.8}, "log10_of_the_dilute_rate_constant_from_the_separate_reactants_by_ωB97M-V_L_per_mol_s": -10.2}, {"celsius": 80, "barrier_by_ωB97M-V_kJ_per_mol": 139.9, "log10_of_the_rate_per_second_with_1_mol_per_L_of_etchant": {"ωB97M-V": -7.8, "PBE0-D3(BJ)": -9.2, "r²SCAN-D4": -8.3, "LC-ωPBE-D3(BJ)": -10.3, "ωB97M-V in C-PCM": -8.4}}], "another_path": {"mechanism": "direct: no adduct of the new group was found to lie on the path", "points": ["the reactants' complex", {"point": "saddle 3", "what": "Between the two ends of its descents, Si8–O11 forms, Si8–C10 breaks, H33 moves from O12 to C10 and H36 moves from O11 to O14.", "unstable_mode_per_cm": "263i", "that_mode_mostly_changes": ["C10–H33", "Si8–C10"], "free_energy_at_25_C_kJ_per_mol": {"ωB97M-V": 135.1, "PBE0-D3(BJ)": 143.0, "r²SCAN-D4": 136.4, "LC-ωPBE-D3(BJ)": 152.3, "ωB97M-V in C-PCM": 135.8}, "energy_without_thermal_terms_by_ωB97M-V_kJ_per_mol": 78.7, "centre": "Si8", "centre's_charge": 1.35, "centre's_neighbours": [{"atoms": "Si8–C10", "group": "CH₂(Si), which leaves", "length_ang": 2.943, "bond_order": 0.13, "charge": -1.21}, {"atoms": "Si8–C7", "group": "CH₂(Si)", "length_ang": 1.879, "bond_order": 0.82, "charge": -1.09, "angle_from_the_leaving_atom": 84}, {"atoms": "Si8–C9", "group": "CH₂(Si)", "length_ang": 1.875, "bond_order": 0.84, "charge": -1.08, "angle_from_the_leaving_atom": 85}, {"atoms": "Si8–O11", "group": "OH", "length_ang": 1.741, "bond_order": 0.62, "charge": -0.89, "hydrogen_bonds_accepted": 1, "angle_from_the_leaving_atom": 171}, {"atoms": "Si8–H26", "group": "H", "length_ang": 1.482, "bond_order": 0.89, "charge": -0.19, "angle_from_the_leaving_atom": 70}], "other_changing_bonds": [{"atoms": "C10–H33", "length_ang": 1.891, "bond_order": 0.14}, {"atoms": "O12–H33", "length_ang": 1.022, "bond_order": 0.7}]}, "the products' complex"], "barrier_at_25_C_kJ_per_mol": {"ωB97M-V": 135.1, "PBE0-D3(BJ)": 143.0, "r²SCAN-D4": 136.4, "LC-ωPBE-D3(BJ)": 152.3, "ωB97M-V in C-PCM": 135.8}}, "net_reaction": {"about": "That bond's reaction with the neutral reagent, between separate molecules in the continuum with no explicit water, each at 1 mol/L but for water, which is pure. Against eight measured equilibria, ωB97M-V's net reactions are 28 kJ/mol (109%) too favourable for the four in which HF replaces a borate's OH, and 6 (47%) off on average for the rest.", "smiles": "C1[SiH]2C[SiH]3C[SiH]1C[SiH](C2)C3 + O >> C[SiH]1C[SiH]2C[SiH](O)C[SiH](C1)C2", "free_energy_at_25_C_kJ_per_mol": {"ωB97M-V": -55.0, "PBE0-D3(BJ)": -48.8, "r²SCAN-D4": -59.1, "LC-ωPBE-D3(BJ)": -47.1, "CCSD(T)": -52.5, "ωB97M-V in C-PCM": -57.6}, "energy_without_thermal_terms_by_ωB97M-V_kJ_per_mol": -80.0}, "other_saddles_or_held_points": {"about": "These are the structures' own B3LYP-D4 energies, with no thermal terms, above the reactants' complex. None is on the paths above.", "list": [{"between": ["the reactants' complex", "an adduct"], "is_a_saddle": true, "energy_kJ_per_mol": 81.9, "changing_bonds_ang": ["Si–O 2.19", "O–H 1.06", "O–H 1.45"]}, {"between": ["the products' complex", "an adduct"], "is_a_saddle": true, "energy_kJ_per_mol": 122.5, "changing_bonds_ang": ["Si–C 2.76", "C–H 1.92"]}]}, "starts_in_the_search": 7957, "series": ["SiR with three bridges to the cage Si₄(CH₂)₆, in which what changes is the group R on the centre", "SiH–CH₂ at a corner of the cage Si₄(CH₂)₆, whose other corners bear H with each etchant"], "run_times": ["search by a learned potential (OrbMol-v2) plus a model of solvation (37 atoms): 853 s on 32 vCPUs (AMD EPYC).", "convergence of saddles, with the descents to their ends, by B3LYP-D4 in C-PCM water, in PySCF, 5 runs (37 atoms): 803 to 2,555 s each on 16 vCPUs (AMD EPYC).", "relaxation of the lowest candidates by B3LYP-D4 in C-PCM water, in PySCF, 3 runs (37 atoms): 707 to 974 s each on 16 vCPUs (AMD EPYC).", "vibrations by B3LYP-D4 in C-PCM water, in PySCF, 7 runs (29 to 37 atoms): 776 to 1,502 s each on 32 vCPUs (AMD EPYC, Intel Xeon).", "def2-TZVPD single points in PySCF, in four functionals in SMD water, and in ωB97M-V also in C-PCM and a vacuum, 7 runs (37 atoms): 1,044 to 1,259 s each on 8 vCPUs (AMD EPYC, Intel Xeon).", "search by a learned potential (OrbMol-v2) plus a model of solvation, 3 runs (11 to 29 atoms): 36 to 298 s each on 16 vCPUs (AMD EPYC, Intel Xeon).", "relaxation of the lowest candidates by B3LYP-D4 in C-PCM water, in PySCF, 2 runs (26 to 29 atoms): 63 to 425 s each on 8 vCPUs (AMD EPYC).", "vibrations by B3LYP-D4 in C-PCM water, in PySCF (26 atoms): 1,154 s on 16 vCPUs (AMD EPYC).", "relaxation of the lowest candidates by B3LYP-D4 in C-PCM water, in PySCF, 2 runs (3 to 11 atoms): 17 to 108 s each on 4 vCPUs (AMD EPYC).", "vibrations by B3LYP-D4 in C-PCM water, in PySCF, 2 runs (3 to 11 atoms): 7 to 101 s each on 4 vCPUs (AMD EPYC).", "search by a learned potential (OrbMol-v2) plus a model of solvation (3 atoms): 10 s on 4 vCPUs (AMD EPYC).", "def2-TZVPD single points in PySCF, in four functionals in SMD water, and in ωB97M-V also in C-PCM and a vacuum, 4 runs (3 to 29 atoms): 18 to 1,068 s each on 4 vCPUs (AMD EPYC, Intel Xeon)."]}